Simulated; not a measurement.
{"formula": "BaMgSi", "space_group": "P4/nmm", "property": "Bader charges", "method": {"name": "r²SCAN, with Bader's analysis of the density", "program": "our DFT code", "known_error": "In our tests on over 100 crystals, our DFT code's and VASP's mean charges of an element differed by 0.01 e in the median, and by about 0.3 e at most, in perchlorates, where our DFT code's match a calculation with all the electrons."}, "notes": ["A Bader charge is not an oxidation state: in a salt it's usually smaller, and in an alloy it also counts how the atoms share the space.", "Our own script averages the atoms' charges, and gives any maximum of the density on a bond between two like atoms of a non-metal or metalloid to those atoms.", "Electrons between the atoms, as in an electride, count as an atom's unless the density has a maximum there."], "caution": "The crystal's structure or ground state is in some doubt; see the notes after the results.", "structure": {"origin_choice": 2, "cell": {"a": 4.65, "c": 7.872}, "sites": [["Ba", "2c", 0.25, 0.25, 0.3382], ["Mg", "2a", 0.75, 0.25, 0], ["Si", "2c", 0.25, 0.25, 0.7976]], "relaxed_in": "r²SCAN", "starting_structure": "a measured one from the Crystallography Open Database"}, "values": {"mean_charges_e": {"Ba": 1.14, "Mg": 1.48, "Si": -2.63}, "mean_basin_volumes_Å3": {"Ba": 31.1, "Mg": 7.5, "Si": 46.5}}, "ground_state": {"method": "r²SCAN", "program": "our DFT code", "energy_above_hull_meV_per_atom": 0, "magnetic_order": "none"}, "notes_on_the_results": {"notes": ["The remaining notes are on the crystal's structure and ground state.", "Learned potentials relaxed some other structures of this formula and put them higher, and DFT didn't calculate them, so one may still be lower."]}, "run_times": {"this_property": ["Our DFT code, r²SCAN single point with Bader charges (6 atoms, 512 k-points): 6 s on 4 vCPUs (AMD EPYC)."]}}